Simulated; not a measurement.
{"formula": "Mg5Pd4In", "space_group": "P4/mmm", "property": "relaxed structure and formation energy", "method": {"name": "r²SCAN", "program": "dft", "known_error": "On alloys and other crystals with few anions or none in our tests, it missed measured formation enthalpies by 0.05 eV per atom and volumes by 1.5% on average. Its competing phases and elements may have used any of our builds. Put on one zero, their energies agreed within 0.13 meV per atom in nine of ten, but about one magnetic run in fifty ended in another state."}, "notes": ["A learned potential took the relaxation's first steps, and DFT finished it. No distortion of lower symmetry was looked for, except any that an order of spins or orbitals brings, so the crystal may be unstable against one.", "The hull is built from a list of measured and predicted phases of these elements, in the same method. Most of those were relaxed by a learned potential and then loosely by DFT, which in a few left the potential's cell as it was.", "In our tests the cohesive energies of 22 transition metals missed by 0.4 eV per atom on average, and a compound carries its elements' errors in proportion.", "The states at the Fermi level are averaged over about 0.1 eV.", "A label such as Mg1 counts that element's sites, in the structure's order.", "The formation energy is relative to hcp Mg, fcc Pd (ferromagnetic in r²SCAN, unlike the real metal; the moments lower that metal by about 10 meV per Pd atom) and tetragonal In.", "Our list of phases has no other structure of this formula, so none was compared."], "values": {"formation_energy_eV_per_atom": -0.615, "energy_above_hull_meV_per_atom": 0, "cohesive_energy_eV_per_atom": 3.35, "band_gap_eV": 0.0, "states_at_fermi_level_per_eV_per_atom": 0.36, "unenhanced_sommerfeld_coefficient_mJ_per_K2_per_mol_of_atoms": 0.84, "density_g_per_cm3": 6.45, "volume_Å3_per_atom": 17.05, "magnetic_order": "none", "dimensions_of_bonding": 3, "is_polar": false, "nearest_neighbours_Å": {"Mg–Pd": 2.72, "In–In": 3.11}, "neighbours": {"Mg1": "8 Pd at 2.72 Å and 4 Mg at 3.11 Å", "Mg2": "8 Pd at 2.74 Å and 4 Mg at 3.11 Å", "Mg3": "4 Pd at 2.73 Å, 4 Mg at 3.11 Å and 4 In at 3.20 Å", "Pd1": "8 Mg (4 at 2.72 and 4 at 2.74 Å) and 4 Pd at 3.11 Å", "Pd2": "8 Mg (4 at 2.73 and 4 at 2.74 Å) and 4 Pd at 3.11 Å", "In": "4 In at 3.11 Å and 8 Mg at 3.20 Å [cuboctahedron]"}, "shortest_distances_of_other_pairs_Å": {"Pd–In": 3.94}, "lowest_mixture_of_other_formulas": [{"formula": "MgPd", "space_group": "Pm-3m", "share_of_atoms": 0.6, "formation_energy_eV_per_atom": -0.717, "structure_is_from": "the Materials Project"}, {"formula": "Mg2PdIn", "space_group": "P4/mmm", "share_of_atoms": 0.4, "formation_energy_eV_per_atom": -0.461, "structure_is_from": "Alexandria"}], "energy_above_that_mixture_meV_per_atom": -1}, "structure": {"cell": {"a": 3.112, "c": 17.611}, "sites": [["Mg", "1a", 0, 0, 0], ["Mg", "2g", 0, 0, 0.1838], ["Mg", "2g", 0, 0, 0.3678], ["Pd", "2h", 0.5, 0.5, 0.0912], ["Pd", "2h", 0.5, 0.5, 0.2765], ["In", "1d", 0.5, 0.5, 0.5]], "relaxed_in": "r²SCAN", "before_relaxation": {"source": "a calculated one from the Alexandria database", "space_group": "P4/mmm", "cell": {"a": 3.084, "c": 18.347}, "sites": [["Mg", "1a", 0, 0, 0], ["Mg", "2g", 0, 0, 0.1857], ["Mg", "2g", 0, 0, 0.3712], ["Pd", "2h", 0.5, 0.5, 0.0929], ["Pd", "2h", 0.5, 0.5, 0.2798], ["In", "1d", 0.5, 0.5, 0.5]]}}, "notes_on_the_results": {"notes": ["The relaxed crystal is itself among the listed phases, one from Alexandria.", "No lower state came from starting with parallel spins."]}, "run_times": {"relaxation_and_ground_state": ["The learned potential PET-MAD, first guess at the structure, which DFT may not use (10 atoms): 12 s on 4 vCPUs (AMD EPYC).", "r²SCAN single point, 5 runs (10 atoms): from 9 s (196 k-points, light settings) to 22 s (196 k-points, spin-polarised, light settings) on 4 vCPUs (AMD EPYC), summing to 71 s.", "r²SCAN relaxation, 2 runs (10 atoms, 5 steps): 13 s (288 k-points) and 17 s (484 k-points) on 16 vCPUs (AMD EPYC).", "r²SCAN single point with band energies (10 atoms, 324 k-points, bands at 162 k-points): 10 s on 16 vCPUs (AMD EPYC).", "Together these used 16 vCPU-minutes."]}}